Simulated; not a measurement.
{"material": "amorphous Hf₂₈Al₂₁Zr₂₁Te₃₀ oxide", "family": "optical oxide films and glasses", "design": {"base": "Zr", "second": "Al", "second_percent": 21, "third": "Hf", "third_percent": 28, "fourth": "Te", "fourth_percent": 30}, "nominal_atomic_percent": {"Al": 7.25, "Hf": 9.67, "O": 65.46, "Te": 10.36, "Zr": 7.25}, "method": "One cell of this glass, which learned potentials quenched from the melt and DFT then relaxed. One cell's values scatter about the glass's. Springs kept the hot anions from pairing. So fast a quench leaves more disorder than a real glass has, and the composition may really crystallise or unmix. VASP then calculated the cells in r²SCAN+rVV10 at one k-point, without spin. A cell counts as relaxed if no force is over 0.15 eV/Å. A learned potential proposes how the ions follow a strain or a field, and directions in which it slides are pinned. That can leave one cell's modulus a fifth too high. The moduli are Voigt's averages, an upper bound. Neighbours are counted within 1.32 times the cation's usual distance to its three nearest anions, and their means are over the cations. The mean bond length averages each kind of bond's median. The formation energy is from the elements' crystals and molecules, whose runs had their own cutoff and k-meshes, with no correction. The electrons' responses are plain r²SCAN's. The spectrum is of independent electrons on a finer mesh, with the empty bands raised by HSE06's shift. Tauc's line is fitted where α is 30,000 to 200,000 per cm, and no gap is given where it ends well below the cells' lowest transitions. The index is at 633 nm, from ε∞ in a finite field, with that spectrum's dispersion.", "check_against_measurements": {"summary": "Against measurements on dense films and bulk glasses of oxides and oxynitrides, this method's mean error, and its root-mean-square error in a change, were: density 1% low and 5% (45 cases); Young's modulus 18% low and 21% (29 cases); index 1% high and 3% (34 cases); dielectric constant κ 3% low and 37% (76 cases); Tauc gap 13% low and 23% (31 cases, and 1 with no value). Over amorphous materials of all sorts, they were 1% high and 2% for 50 bond lengths, and 1% high and 13% for 53 coordination numbers. No formation energy or thermal conductivity was compared.", "properties": {"density": {"bar": "met", "least_change_taken_as_resolved": "12%"}, "Young's modulus": {"bar": "missed, with an error in a change of 21% (23% among films), against a bar of 11% and 64% for predicting no change", "least_change_taken_as_resolved": "26%"}, "refractive index": {"bar": "missed, with an error in a change of 4.1% among films, against a bar of 3.5% and 19% for predicting no change", "least_change_taken_as_resolved": "7%"}, "dielectric constant κ": {"bar": "missed, with an error in a change of 37% (45% among films), against a bar of 15% and 90% for predicting no change", "least_change_taken_as_resolved": "57%"}, "Tauc gap": {"bar": "missed, with an error in a change of 23%, against a bar of 9% and 39% for predicting no change", "least_change_taken_as_resolved": "26%"}, "mean bond length": {"bar": "missed, with an error in a change of 2.7% among films, against a bar of 2% and 22% for predicting no change", "least_change_taken_as_resolved": "4%"}, "mean coordination number": {"bar": "missed, with an error in a change of 13% (15% among films), against a bar of 10% and 69% for predicting no change", "least_change_taken_as_resolved": "17%"}}}, "atoms_in_the_cell": {"Al": 8, "Hf": 9, "O": 66, "Te": 10, "Zr": 8}, "density_g_per_cm3": 6.272, "youngs_modulus_gpa": 112.074, "mean_coordination": 5.4, "mean_bond_length_angstrom": 2.031, "formation_energy_ev_per_atom": -2.812, "static_dielectric_constant": 18.791, "refractive_index": 2.131, "tauc_gap_ev": 4.358, "bulk_modulus_gpa": 90.262, "shear_modulus_gpa": 43.337, "electronic_dielectric_constant": 4.367, "hse06_gap_between_levels_at_gamma_ev": 4.679, "failures": [], "structure_from_the_learned_potential": {"cubic_cell_side_angstrom": 10.882, "positions_angstrom": {"Al": [[3.946, 6.457, 8.099], [9.349, 4.428, 3.634], [4.705, 1.739, 10.135], [8.68, 2.034, 10.788], [3.396, 6.557, 4.89], [0.729, 1.335, 5.813], [1.784, 8.215, 6.67], [5.474, 1.527, 7.024]], "Hf": [[7.423, 10.803, 8.747], [1.197, 9.363, 3.167], [8.388, 7.998, 3.716], [1.188, 0.873, 0.04], [9.762, 9.907, 6.082], [9.898, 1.345, 3.106], [6.815, 0.056, 4.59], [8.91, 9.776, 1.189], [0.572, 3.826, 1.059]], "O": [[7.745, 6.247, 6.895], [9.963, 5.067, 0.696], [10.265, 10.756, 10.469], [9.011, 4.04, 7.987], [5.81, 0.54, 2.787], [3.289, 9.655, 3.341], [7.724, 9.784, 3.004], [0.457, 2.168, 4.3], [4.948, 3.567, 9.859], [4.456, 6.711, 6.3], [2.189, 5.277, 4.659], [8.967, 9.667, 7.993], [8.787, 3.035, 2.788], [0.223, 8.726, 7.162], [0.491, 1.866, 1.736], [7.231, 5.803, 10.611], [4.178, 1.536, 8.268], [2.145, 7.859, 4.986], [6.165, 0.892, 9.888], [0.244, 4.521, 3.152], [2.993, 9.508, 6.988], [3.138, 1.308, 3.479], [3.321, 0.675, 10.704], [2.502, 1.483, 6.184], [1.733, 5.425, 0.429], [10.239, 8.375, 0.325], [7.874, 9.135, 5.54], [6.732, 2.343, 4.302], [6.016, 4.339, 2.714], [8.429, 0.987, 1.357], [2.195, 6.73, 7.518], [2.064, 2.881, 10.783], [4.153, 3.649, 4.918], [4.954, 0.91, 5.48], [6.73, 7.065, 4.515], [8.219, 7.824, 1.654], [1.387, 1.512, 8.763], [5.352, 9.363, 5.163], [9.677, 7.045, 9.125], [10.343, 2.627, 10.487], [8.589, 1.566, 9.068], [9.087, 4.273, 5.36], [1.117, 10.527, 4.975], [1.862, 10.416, 1.485], [4.624, 5.884, 0.822], [1.592, 9.623, 9.475], [2.61, 3.861, 2.193], [3.829, 7.926, 9.245], [5.576, 5.943, 8.577], [9.186, 6.147, 3.415], [7.644, 9.45, 10.453], [5.954, 3.205, 6.921], [1.036, 7.355, 2.638], [4.877, 9.515, 0.569], [3.149, 5.312, 9.286], [0.645, 4.442, 8.834], [7.375, 3.137, 0.296], [4.26, 6.497, 3.409], [6.889, 0.479, 6.915], [10.385, 10.319, 2.506], [10.374, 0.803, 6.939], [10.194, 8.571, 4.472], [5.891, 9.294, 8.645], [0.738, 3.015, 6.752], [4.762, 2.231, 1.102], [8.902, 0.511, 4.705]], "Te": [[6.016, 3.908, 5.148], [5.714, 6.193, 2.306], [6.272, 7.93, 6.159], [2.472, 2.709, 7.731], [6.61, 4.533, 9.325], [0.544, 6.287, 4.105], [9.418, 5.476, 6.837], [3.397, 9.807, 8.924], [1.363, 6.041, 9.45], [5.911, 8.401, 10.349]], "Zr": [[10.294, 2.511, 8.374], [10.45, 9.002, 9.242], [2.38, 3.134, 3.935], [9.07, 6.647, 0.144], [3.918, 0.195, 1.826], [6.625, 2.369, 2.055], [3.508, 4.245, 0.367], [3.42, 10.641, 5.08]]}}, "structure_relaxed_by_dft": {"cubic_cell_side_angstrom": 10.894, "positions_angstrom": {"Al": [[3.963, 6.468, 8.111], [9.351, 4.438, 3.626], [4.698, 1.744, 10.143], [8.704, 2.037, 10.81], [3.402, 6.557, 4.893], [0.717, 1.346, 5.818], [1.78, 8.208, 6.668], [5.476, 1.512, 7.056]], "Hf": [[7.447, 10.822, 8.744], [1.195, 9.371, 3.174], [8.396, 8.008, 3.717], [1.194, 0.869, 0.042], [9.78, 9.914, 6.087], [9.914, 1.35, 3.111], [6.831, 0.056, 4.595], [8.927, 9.798, 1.201], [0.563, 3.829, 1.052]], "O": [[7.784, 6.264, 6.838], [9.97, 5.073, 0.673], [10.283, 10.769, 10.477], [9.018, 4.036, 7.973], [5.817, 0.547, 2.793], [3.287, 9.665, 3.357], [7.743, 9.81, 3.016], [0.461, 2.171, 4.299], [4.947, 3.572, 9.872], [4.462, 6.716, 6.306], [2.18, 5.283, 4.648], [8.981, 9.676, 7.997], [8.797, 3.038, 2.787], [0.229, 8.735, 7.171], [0.49, 1.866, 1.734], [7.214, 5.78, 10.654], [4.156, 1.548, 8.276], [2.147, 7.863, 4.986], [6.16, 0.923, 9.832], [0.231, 4.537, 3.135], [2.984, 9.51, 6.993], [3.149, 1.303, 3.492], [3.329, 0.66, 10.712], [2.491, 1.49, 6.19], [1.732, 5.417, 0.422], [10.241, 8.39, 0.334], [7.89, 9.14, 5.542], [6.74, 2.338, 4.318], [6.008, 4.338, 2.707], [8.448, 0.987, 1.358], [2.205, 6.738, 7.534], [2.077, 2.874, 10.795], [4.169, 3.648, 4.933], [4.949, 0.919, 5.502], [6.715, 7.109, 4.509], [8.214, 7.854, 1.654], [1.392, 1.523, 8.766], [5.367, 9.382, 5.174], [9.642, 7.074, 9.148], [10.364, 2.628, 10.499], [8.613, 1.559, 9.094], [9.118, 4.276, 5.357], [1.11, 10.543, 4.977], [1.865, 10.434, 1.498], [4.62, 5.899, 0.838], [1.601, 9.632, 9.495], [2.61, 3.855, 2.203], [3.84, 7.959, 9.245], [5.586, 5.936, 8.598], [9.159, 6.15, 3.398], [7.645, 9.488, 10.47], [5.97, 3.187, 6.924], [1.041, 7.359, 2.645], [4.915, 9.542, 0.599], [3.159, 5.325, 9.307], [0.646, 4.461, 8.842], [7.378, 3.12, 0.304], [4.271, 6.475, 3.415], [6.897, 0.468, 6.912], [10.399, 10.333, 2.518], [10.385, 0.8, 6.95], [10.213, 8.573, 4.472], [5.897, 9.322, 8.669], [0.728, 3.014, 6.759], [4.758, 2.229, 1.094], [8.923, 0.517, 4.715]], "Te": [[6.025, 3.89, 5.167], [5.716, 6.186, 2.309], [6.286, 7.95, 6.161], [2.469, 2.713, 7.73], [6.602, 4.531, 9.353], [0.548, 6.281, 4.093], [9.436, 5.464, 6.83], [3.383, 9.816, 8.913], [1.383, 6.037, 9.461], [5.926, 8.446, 10.367]], "Zr": [[10.305, 2.509, 8.38], [10.458, 9.004, 9.25], [2.396, 3.117, 3.948], [9.06, 6.659, 0.155], [3.931, 0.176, 1.826], [6.626, 2.373, 2.055], [3.513, 4.243, 0.39], [3.426, 10.655, 5.093]]}}, "run_times": ["melt and quench on the learned potential PET-MAD-S 1.6 (with VASP's single points, to correct its pressure), 6 runs (99 to 104 atoms): 3,908 to 11,947 s each on 4 vCPUs (AMD EPYC, Intel Xeon).", "r²SCAN+rVV10 relaxation in VASP, 6 runs (99 to 104 atoms): 443 to 2,697 s each on 16 vCPUs (AMD EPYC, Intel Xeon).", "r²SCAN response to a field in VASP, 4 runs (99 to 104 atoms): 1,181 to 5,553 s each on 16 vCPUs (AMD EPYC, Intel Xeon).", "r²SCAN+rVV10 force constants in VASP, 4 runs (99 to 104 atoms): 503 to 1,155 s each on 16 vCPUs (AMD EPYC).", "r²SCAN+rVV10 elastic constants in VASP, 6 runs (99 to 104 atoms): 784 to 2,146 s each on 16 vCPUs (AMD EPYC, Intel Xeon).", "HSE06 levels in VASP, 4 runs (99 to 104 atoms): 182 to 371 s each on 16 vCPUs (AMD EPYC, Intel Xeon).", "r²SCAN optical spectrum in VASP, 4 runs (99 to 104 atoms): 617 to 943 s each on 16 vCPUs (AMD EPYC, Intel Xeon)."]}